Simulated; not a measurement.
{"formula": "TlAg2InTe4", "space_group": "I-4", "property": "refractive index and optical absorption", "method": {"name": "r²SCAN+rVV10 by independent particles, moved to HSE06's gap, without excitons, local fields, phonons or spin–orbit coupling", "program": "dft"}, "notes": ["The remaining notes are on the crystal's structure and ground state.", "r²SCAN+rVV10 puts Cu's and Ag's filled d levels too high, so such a compound's gap is typically 0.6 to 1.1 eV too narrow, and can close."], "caution": "Some of these results are doubtful; see the notes after them.", "values": {"refractive_index_at_589_nm": null, "onset_of_direct_absorption_at_1_per_μm_eV": null}, "structure": {"cell": {"a": 6.491, "c": 12.912}, "sites": [["Tl", "2a", 0, 0, 0], ["Ag", "2b", 0, 0, 0.5], ["Ag", "2c", 0, 0.5, 0.25], ["In", "2d", 0, 0.5, 0.75], ["Te", "8g", 0.2402, 0.245, 0.3727]], "relaxed_in": "r²SCAN+rVV10", "starting_structure": "a calculated one from the Open Quantum Materials Database"}, "ground_state": {"method": "r²SCAN+rVV10", "program": "dft", "energy_above_hull_meV_per_atom": 48, "magnetic_order": "none"}, "notes_on_the_results": {"notes": ["The unshifted direct gap is under 0.15 eV. The dipoles grow as one over that gap, and a shift doesn't shrink them, so the absorption near the edge can be far too high. So none of the figures in these notes is given as a value.", "Optical spectrum by independent particles, in the DFT code with r²SCAN+rVV10, without excitons, local fields, phonons or spin–orbit coupling. Every transition is moved up by 0.41 eV, which makes the least direct gap 0.47 eV, as in HSE06. That is also its band gap.", "The transition across r²SCAN+rVV10's least direct gap, at Γ, is allowed: its Kane energy 2|p|²/m is 2.57 eV, as a mean over polarisations (0.00 across c and 7.7 along c). Another strong one lies only 0.05 eV higher, and isn't counted.", "Averaged over polarisations, absorption reaches 1 per μm (10⁴ cm⁻¹) at 0.52 eV, which is 0.05 eV above the band gap of 0.47 eV, and 10 per μm at 1.45 eV. At 589 nm (2.10 eV) it is 33 per μm.", "The polarisations' onsets lie close together: their spread, from where one reaches 1 per μm to where all do, is 0.06 eV.", "Up to 7 eV, the mean ε₂, smoothed by 0.1 eV, has peaks of 14 at 1.8 eV, 7.7 at 2.8 eV, 9.0 at 4.2 eV and 11 at 5.0 eV.", "With the ions held, the mean permittivity is 12.38 in the static limit, for a long-wave index of 3.52 and a birefringence of 0.011. At 589 nm the mean refractive index is 2.63 (2.67 across c and 2.56 along c), with a birefringence of 0.112. That photon's energy lies above the direct gap, so the index there is the real part of a complex one, and can change fast with the wavelength. The mean index doesn't rise from 656 nm to 486, where it is 3.24 and 2.93, so it has no Abbe number.", "Sunlight (AM1.5G) offers 66.8 mA/cm² above the band gap of 0.47 eV, of which a film 500 nm thick on a mirror, with no reflection at its front, absorbs 64.9. With only the radiative loss of a perfect absorber with that gap, the film's efficiency would be 12.9%.", "The shift exceeds the gap that it corrects, so the strength of the absorption near the edge is uncertain. With Tl, spin–orbit coupling could lower the edge by anything from almost nothing to about 1.2 eV, and no value from this spectrum is corrected for that."], "on_the_method": {"known_error": "Our tests don't cover a spectrum that fails its checks."}}, "run_times": {"this_property": ["HSE06 single point with band energies, 2 runs (8 atoms, 75 k-points): 26 s (bands at 3 k-points) and 31 s (bands at 1 k-point) on 16 vCPUs (Intel Xeon).", "HSE06 single point (8 atoms, 75 k-points): 42 s on 16 vCPUs (Intel Xeon).", "r²SCAN+rVV10 single point with independent-particle optics (8 atoms, 245 k-points, 111 bands, k·p interpolation between the k-points): 2.7 min on 4 vCPUs (Intel Xeon).", "r²SCAN+rVV10 single point with independent-particle optics (8 atoms, 245 k-points, 1 k-point for the optics, 12 empty bands): 2.0 min on 4 vCPUs (Intel Xeon).", "Together these used 45 vCPU-minutes."]}}